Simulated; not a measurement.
{"formula": "Tl2TeO3", "space_group": "P2_1/c", "property": "point defect", "of": {"defect": "F on O's site", "site": ["O", "4e", 0.1142, 0.7006, 0.3424]}, "method": {"name": "HSE06 supercell at one k-point, with the atoms held where r²SCAN+rVV10 left them after a search in PBEsol, and corrected for its size", "program": "VASP 6.6.1, with our DFT code for the band gap and the permittivities, and pydefect 0.10.1 for the correction"}, "notes": ["Only the nearest neighbours are listed, so longer bonds may be left out.", "In such a compound of Tl, HSE06's gap may be too wide as well as too narrow, and the levels' depths err with it.", "The remaining notes are on the crystal's structure and ground state.", "The gap in r²SCAN+rVV10 is typically 20 to 30% too narrow, by our tests."], "structure": {"cell": {"a": 8.877, "b": 4.824, "c": 11.693, "beta": 109.48}, "sites": [["Tl", "4e", 0.0044, 0.2348, 0.3854], ["Tl", "4e", 0.3079, 0.2305, 0.1884], ["Te", "4e", 0.3339, 0.7494, 0.4291], ["O", "4e", 0.1142, 0.7006, 0.3424], ["O", "4e", 0.3312, 0.1384, 0.4265], ["O", "4e", 0.4078, 0.6956, 0.2976]], "relaxed_in": "r²SCAN+rVV10", "starting_structure": "a calculated one from the Materials Cloud three-dimensional crystals database, as copied in the data set Massive Atomic Diversity"}, "values": {"host_band_gap_eV": 3.1, "stable_charges": [1, -1], "transition_levels": [{"charges": "+1/-1", "above_valence_band_eV": 2.36, "below_conduction_band_eV": 0.73}]}, "ground_state": {"method": "r²SCAN+rVV10", "program": "our DFT code", "energy_above_hull_meV_per_atom": 0, "magnetic_order": "none"}, "notes_on_the_results": {"notes": ["Charges from +1 to −1 were calculated, in a supercell of 48 atoms whose images lie 9.6 Å apart. There, at one mean-value k-point, away from Γ, VASP relaxed twelve defect structures with PBEsol, and then, with r²SCAN+rVV10, the best at each charge that the defect held. A relaxation stops, often at its first step in the second functional, once it is predicted to gain under 4 meV more in the first or 8 meV in the second, and that gain is counted. One that runs out of steps may have up to 50 meV left. The size correction (after Kumagai and Oba) uses a static permittivity of 17 to 20 by axis. Of three sites it is on the one that is lowest at a charge of +1, by 0.32 and 0.60 eV in PBEsol. Its other charges were started only there, and on another site its levels may differ.", "VASP then ran HSE06 on four of the defect's structures and on the perfect cell, with the atoms held. Those are the states that were stable in r²SCAN or might become so, and the hybrid hasn't tested any other charge. The valence-band top is the perfect cell's highest level, moved by r²SCAN's step from its k-point to the true top, and the gap of 3.1 eV is HSE06's by our DFT code. These values leave out spin–orbit coupling, which narrows the ground state's gap by 0.10 eV.", "As the Fermi level rises through the gap, the defect's charge goes from +1 to −1. (+1/−1) lies 2.36 eV above the valence-band top and 0.73 eV below the conduction-band bottom. It takes more than one electron at once (negative U), and there the charge 0 lies 0.69 eV higher by a hydrogen-like estimate.", "Counting from the valence-band top, the study from r²SCAN+rVV10's energies, in the same gap, has (+1/−1) at 2.23 eV.", "At a charge of +1, it has 1 Te at 2.18 Å and 2 Tl at 2.59 to 2.62 Å, where O had 1 Te at 1.89 Å and 2 Tl at 2.52 to 2.57 Å. At a charge of −1, it has 2 Tl at 2.40 to 2.45 Å and 1 Te at 2.46 Å, where O had 1 Te at 1.89 Å and 2 Tl at 2.52 to 2.57 Å, and lies 0.7 Å off the site, and one O atom has moved 0.9 Å away from the defect's site."], "on_the_method": {"known_error": "Twenty donors' levels were 0.13 eV from measured ones on average, but the eight deeper than 0.1 eV were 0.3 off and the worst 1.2."}}, "run_times": {"this_property": ["Our DFT code, r²SCAN single point (24 atoms, 18 k-points): 15 s on 4 vCPUs (AMD EPYC).", "Our DFT code, r²SCAN single point (24 atoms, 96 k-points): 14 s on 16 vCPUs (AMD EPYC).", "Our DFT code, r²SCAN single point with band energies, 4 runs (24 atoms, 18 k-points): from 8 s (bands at 15 k-points) to 21 s (bands at 74 k-points) on 16 vCPUs (AMD EPYC), summing to 54 s.", "Our DFT code, HSE06 single point with band energies (24 atoms, 18 k-points, bands at 2 k-points): 3.0 min on 16 vCPUs (AMD EPYC).", "Our DFT code, r²SCAN single point with band energies (24 atoms, 50 k-points, bands at 4 k-points): 27 s on 4 vCPUs (Intel Xeon Platinum 8175M).", "Our DFT code, r²SCAN DFPT Γ-point phonons, permittivity and Born charges with their ground state (24 atoms, 36 k-points, further k-points of its own for the field's response): 2.1 min on 16 vCPUs (Intel Xeon 6975P-C).", "pydefect, finite-size charge corrections, 16 runs: 2 to 4 s each on 4 vCPUs (AMD EPYC), summing to 46 s.", "Its runs, timed or not, include those on the perfect crystal, and the semilocal search for the defect's structures."]}}